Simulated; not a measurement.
{"formula": "Ba2AgAu3Zn4", "space_group": "P-4m2", "property": "orbital make-up of the electronic states", "method": {"name": "r²SCAN, with Löwdin's projections of the states", "program": "our DFT code", "known_error": "In our tests on 61 crystals, our DFT code and VASP agreed within 0.05 eV on a centre and 1 point on a share nine times in ten, but another choice of orbitals often changes a share by 10 to 60% of itself, and typically moves a centre by 0.1 eV, or by 0.3 for an early metal's d and 0.7 for a metal's p."}, "notes": ["Our DFT code projects the states on free atoms' orbitals, made orthogonal by Löwdin's method, and our own script averages over energy, so counts and shares are approximate.", "A shell's centre is the mean energy of the middle 80% of its filled states, over all its element's atoms, and its marks are the means around their 10% and 90% points. Its count includes its share of the bonds, so a formally empty shell has one too.", "In our tests against measurement (in arXiv:1505.05245 and arXiv:2007.11150), r²SCAN put the d states of Zn and Cd 1.6 to 3.2 eV too high.", "Energies are from the Fermi level, and states are counted down to −12 eV, or −17 for Ba 5p and Zn 3d. A shell may have gaps between its marks, so its centre is a mean and needn't be a level. Weight in a distant band can pull a mark far out, and the centre too.", "Densities of states are of both spins, and are converged to about 5%, except beside narrow peaks and in dips. Those at the Fermi level are averaged over about 0.1 eV, so beside a steep edge they take in its tail.", "The empty d shell of Ba is projected on for the shares, and not for the counts.", "The d shell of Ba is wide enough to take in part of the neighbours' states, so its weight at the Fermi level can be too high.", "These states are calculated without spin–orbit coupling, which would split Au 5d and Ba 5p."], "caution": "Some of these results are doubtful; see the notes after them.", "values": {"filled_shells": {"Ba 5p": {"electrons_per_atom": 6.0, "centre_eV": -13.83, "lower_mark_eV": -13.9, "upper_mark_eV": -13.6}, "Ag 4d": {"electrons_per_atom": 9.9, "centre_eV": -5.1, "lower_mark_eV": -6.2, "upper_mark_eV": -4.4}, "Au 5d": {"electrons_per_atom": 9.8, "centre_eV": -4.74, "lower_mark_eV": -6.1, "upper_mark_eV": -4.0}, "Zn 3d": {"electrons_per_atom": 10.0, "centre_eV": -7.51, "lower_mark_eV": -7.7, "upper_mark_eV": -6.9}}, "states_at_the_fermi_level_per_eV_per_atom": 0.43, "mean_states_per_eV_per_atom_in_ranges_from_the_fermi_level": {"−1.5 to 0 eV": 0.31, "−0.3 to 0 eV": 0.46, "0 to 0.3 eV": 0.45, "0 to 1.5 eV": 0.51}, "shares_at_the_fermi_level_percent": {"Ba 5d": 31, "Au 5d": 4, "Ag 4d": 1, "the rest": 65}, "states_at_the_fermi_level_per_eV_per_atom_of_its_element": {"Ba 5d": 0.66, "Ag 4d": 0.031, "Au 5d": 0.051, "Zn 3d": 0.004}}, "structure": {"cell": {"a": 4.723, "c": 10.179}, "sites": [["Ba", "2g", 0, 0.5, 0.2491], ["Ag", "1a", 0, 0, 0], ["Au", "1b", 0.5, 0.5, 0], ["Au", "2g", 0, 0.5, 0.6206], ["Zn", "1c", 0.5, 0.5, 0.5], ["Zn", "1d", 0, 0, 0.5], ["Zn", "2g", 0, 0.5, 0.8807]], "relaxed_in": "r²SCAN", "starting_structure": "a calculated one from the Alexandria database"}, "ground_state": {"method": "r²SCAN", "program": "our DFT code", "energy_above_hull_meV_per_atom": 18, "magnetic_order": "none"}, "notes_on_the_results": {"notes": ["Within 1.5 eV of the Fermi level the density of states, per eV and atom and averaged over about 0.1 eV, is highest (0.66) at +0.65 eV. Within 1.5 eV of the Fermi level it is lowest (0.23) at −1.10 eV.", "The rest of the states lies in shells that aren't named, such as most elements' outer s, or in no orbital, as between the atoms. At the Fermi level it is so large that the named shells are a poor description. Most metals' empty p shells aren't projected on, so their neighbours' counts and shares take in part of that weight."]}, "run_times": {"this_property": ["Our DFT code, r²SCAN single point with density of states, 2 runs (10 atoms, 256 k-points, 1,372-point k-mesh for the density of states): 32 to 40 s each on 16 vCPUs (AMD EPYC).", "Of these, the runs added for the analysis of the shells (methods run: r²SCAN) used 8.5 vCPU-minutes.", "Of these, the runs added for the analysis of the Fermi level (methods run: r²SCAN) used 11 vCPU-minutes.", "A calculation may also rest on runs that weren't added for it."]}}